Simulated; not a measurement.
{"formula": "Ca4ZnFe3Si8O24", "space_group": "P2", "property": "Bader charges", "method": {"name": "r²SCAN+U (U = 2.5 eV on Fe), with Bader's analysis of the density", "program": "our DFT code", "known_error": "In our tests on over 100 crystals, our DFT code's and VASP's mean charges of an element differed by 0.01 e in the median, and by about 0.3 e at most, in perchlorates, where our DFT code's match a calculation with all the electrons."}, "notes": ["Sites are numbered by element in the order of the structure's list, and are given only where an element's atoms differ by 0.05 e or more.", "A Bader charge is not an oxidation state: in a salt it's usually smaller, and in an alloy it also counts how the atoms share the space.", "Our own script averages the atoms' charges, and gives any maximum of the density on a bond between two like atoms of a non-metal or metalloid to those atoms.", "The remaining notes are on the crystal's structure and ground state.", "In our tests on oxides, the gap in r²SCAN with a U missed measured ones by 0.5 eV on average, and was about as often too wide as too narrow.", "r²SCAN+U can choose the wrong magnetic order, or give one to a crystal that really has none."], "caution": "The crystal's structure or ground state is in some doubt; see the notes after the results.", "values": {"mean_charges_e": {"Ca": 1.64, "Zn": 1.43, "Fe": 1.52, "Si": 3.32, "O": -1.63}, "charges_of_unlike_sites_e": {"O1": -1.61, "O2": -1.59, "O3": -1.59, "O4": -1.58, "O5": -1.7, "O6": -1.7, "O7": -1.7, "O8": -1.7, "O9": -1.58, "O10": -1.59, "O11": -1.61, "O12": -1.61}, "mean_basin_volumes_Å3": {"Ca": 11.7, "Zn": 8.6, "Fe": 9.2, "Si": 2.8, "O": 14.4}}, "structure": {"cell": {"a": 5.258, "b": 9.012, "c": 9.837, "beta": 104.99}, "sites": [["Ca", "1a", 0, 0, 0], ["Ca", "1b", 0, 0.4975, 0.5], ["Ca", "1c", 0.5, 0.5982, 0], ["Ca", "1d", 0.5, 0.0982, 0.5], ["Zn", "1a", 0, 0.3917, 0], ["Fe", "1b", 0, 0.8892, 0.5], ["Fe", "1c", 0.5, 0.2059, 0], ["Fe", "1d", 0.5, 0.7064, 0.5], ["Si", "2e", 0.0144, 0.7035, 0.2115], ["Si", "2e", 0.0182, 0.2064, 0.7127], ["Si", "2e", 0.4802, 0.3909, 0.2869], ["Si", "2e", 0.4855, 0.8892, 0.7884], ["O", "2e", 0.0729, 0.0522, 0.363], ["O", "2e", 0.0766, 0.5487, 0.8631], ["O", "2e", 0.0952, 0.706, 0.3802], ["O", "2e", 0.0971, 0.2095, 0.8813], ["O", "2e", 0.2425, 0.3185, 0.3505], ["O", "2e", 0.2472, 0.8153, 0.8505], ["O", "2e", 0.253, 0.7774, 0.1495], ["O", "2e", 0.2591, 0.2785, 0.6513], ["O", "2e", 0.3955, 0.3891, 0.1177], ["O", "2e", 0.4048, 0.889, 0.6197], ["O", "2e", 0.4253, 0.0434, 0.1359], ["O", "2e", 0.4268, 0.5447, 0.6375]], "relaxed_in": "r²SCAN+U (U = 2.5 eV on Fe)", "starting_structure": "a calculated one from the Materials Project"}, "ground_state": {"method": "r²SCAN+U", "program": "our DFT code", "energy_above_hull_meV_per_atom": 3, "magnetic_order": "ferrimagnetic", "kind_of_order_is_decided_in_this_method": false}, "notes_on_the_results": {"notes": ["The remaining notes are on the crystal's structure and ground state.", "The magnetic order is undecided, since the lowest states are too close to rank with confidence."]}, "run_times": {"this_property": ["Our DFT code, r²SCAN+U single point with Bader charges (40 atoms, 84 k-points, spin-polarised): 2.8 min on 16 vCPUs (AMD EPYC)."]}}